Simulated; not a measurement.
{"material": "amorphous Si₀.₉Al₀.₁O₁.₉₅ on InAs", "family": "amorphous insulators on silicon, germanium and other cubic channels", "design": {"channel": "InAs", "host": "Si", "guest": "Al", "share": 0.1, "nitrogen": 0}, "what": "one periodic stack of amorphous Si₀.₉Al₀.₁O₁.₉₅ and InAs(001), with two interfaces", "formula": "Al6In48As40O127Si53", "method": "A stack is periodic, with two abrupt interfaces on InAs(001), and has no native oxide, interlayer, hydrogen or fixed charge. Both of the channel's faces end in In. The insulator has just enough extra anions to take the electrons of the faces' cut bonds. The insulator was melted and quenched between the faces by the learned potential PET-MAD, with every mass set to 25 u, under restraints that keep the channel whole, its back bonds free of anions, the anions apart and the film unpolarised. Then r²SCAN relaxed it for up to about eight steps at one k-point, with the channel's inner planes held, and lined up the two sides by the potentials at their atoms. The insulator's edges are medians over 6 cells of the glass alone, which PET-MAD quenched and r²SCAN relaxed. They are from PBE0 with 1/ε∞ of exact exchange, in one snapshot of PET-MAD's zero-point and 300 K vibrations. The channel's edges are HSE06's at r²SCAN's lattice, with the valence edge raised as spin–orbit coupling raises r²SCAN's. The code is our DFT code, but for the channel's lattice and spin–orbit shift and the glass's ε∞, which are VASP's.", "check_against_measurements": {"summary": "This method failed its check, against internal photoemission from one group on 12 channels and photoemission from seven groups on silicon. Between channels, a change in the insulator's conduction edge over the channel's valence edge was 0.68 eV off (root mean square), where 0.5 was allowed and predicting no change gives 0.70. A change of insulator was 0.69 eV off for electrons, against 0.64, and 0.87 for holes, against 0.92. Without silica, both were about twice as far off as predicting no change. Against internal photoemission, the conduction edges of insulators other than silica lay 0.5 eV too low on silicon, on average, and 0.5 eV too high on germanium. Barriers for holes were 0.7 eV too high on average, and Al₂O₃'s and HfO₂'s on silicon 0.9 to 2.3 eV too high. Nine of the alloy channels weren't compared, SiGe among them. The channel's gap, which the barrier for electrons subtracts, is unchecked, as are the density, the permittivity and the bonds.", "properties": {}}, "caveats": ["The potential feels no long-range field, and it sets where the ions near the interface end up, and so the interface's dipole. Melting eight pairs again in r²SCAN moved their mean barriers by up to 0.7 eV, and the standard errors leave that out.", "A stack has a gap if r²SCAN gives it over 0.3 eV at its one k-point. The others are averaged in, and the mean is unsound if they are the majority.", "By our own rule, a cell is partly crystallised if its cations' strongest Bragg peak is over half a perfect crystal's. Glassy ones have 0.15 to 0.4 of it, and some lie between.", "The hybrid's gaps of these glasses can miss those of real films by about 2 eV either way. Silica's is 9.9 eV against a measured 8.9 (Afanas'ev and Stesmans, 2000)."], "this_stack": {"electron_barrier_ev": 4.811, "hole_barrier_ev": 4.271, "r2scan_gap_at_one_k_point_ev": 1.155}, "mean_of_all_stacks": {"electron_barrier_ev": 5.261, "hole_barrier_ev": 3.821, "percent_with_a_gap": 100.0}, "partly_crystallised": false, "strongest_bragg_peak_of_the_cations": 0.155, "mean_atom_of_the_channel_faces": {"bonds_to_insulator_anions": 2.125, "bonds_to_insulator_cations": 0.125, "bonds_along_the_face": 0.0, "share_with_under_four_bonds": 0.062}, "largest_force_left_ev_angstrom": 0.076, "quench_ps": 13.8, "structure_from_learned_potential": {"lattice_angstrom": [[12.219, 0.0, 0.0], [0.0, 12.219, 0.0], [0.0, 0.0, 34.103]], "sites_fractional": [["In", 0.0173, 0.0246, 0.4518], ["In", 0.2376, 0.2245, 0.449], ["In", 0.0111, 0.508, 0.4348], ["In", 0.2538, 0.7559, 0.4353], ["In", 0.4823, 0.9808, 0.4602], ["In", 0.78, 0.2799, 0.433], ["In", 0.5565, 0.5095, 0.4393], ["In", 0.7284, 0.7429, 0.4574], ["As", 0.1436, 0.3727, 0.4011], ["As", 0.3819, 0.1189, 0.407], ["As", 0.1198, 0.8877, 0.4014], ["As", 0.3937, 0.6236, 0.4025], ["As", 0.6384, 0.3793, 0.3887], ["As", 0.8814, 0.1178, 0.4015], ["As", 0.6175, 0.8753, 0.408], ["As", 0.872, 0.6454, 0.4043], ["In", 0.0053, 0.2517, 0.3583], ["In", 0.2543, 0.0048, 0.3582], ["In", 0.003, 0.7556, 0.3575], ["In", 0.2601, 0.5057, 0.3575], ["In", 0.4951, 0.2447, 0.3573], ["In", 0.7448, 0.9968, 0.3598], ["In", 0.5044, 0.7576, 0.3574], ["In", 0.7665, 0.5185, 0.3544], ["As", 0.125, 0.125, 0.3135], ["As", 0.375, 0.375, 0.3135], ["As", 0.125, 0.625, 0.3135], ["As", 0.375, 0.875, 0.3135], ["As", 0.625, 0.125, 0.3135], ["As", 0.875, 0.375, 0.3135], ["As", 0.625, 0.625, 0.3135], ["As", 0.875, 0.875, 0.3135], ["In", 0.0, 0.0, 0.2687], ["In", 0.25, 0.25, 0.2687], ["In", 0.0, 0.5, 0.2687], ["In", 0.25, 0.75, 0.2687], ["In", 0.5, 0.0, 0.2687], ["In", 0.75, 0.25, 0.2687], ["In", 0.5, 0.5, 0.2687], ["In", 0.75, 0.75, 0.2687], ["As", 0.125, 0.375, 0.2239], ["As", 0.375, 0.125, 0.2239], ["As", 0.125, 0.875, 0.2239], ["As", 0.375, 0.625, 0.2239], ["As", 0.625, 0.375, 0.2239], ["As", 0.875, 0.125, 0.2239], ["As", 0.625, 0.875, 0.2239], ["As", 0.875, 0.625, 0.2239], ["In", 0.0, 0.25, 0.1791], ["In", 0.25, 0.0, 0.1791], ["In", 0.0, 0.75, 0.1791], ["In", 0.25, 0.5, 0.1791], ["In", 0.5, 0.25, 0.1791], ["In", 0.75, 0.0, 0.1791], ["In", 0.5, 0.75, 0.1791], ["In", 0.75, 0.5, 0.1791], ["As", 0.125, 0.125, 0.1344], ["As", 0.375, 0.375, 0.1344], ["As", 0.125, 0.625, 0.1344], ["As", 0.375, 0.875, 0.1344], ["As", 0.625, 0.125, 0.1344], ["As", 0.875, 0.375, 0.1344], ["As", 0.625, 0.625, 0.1344], ["As", 0.875, 0.875, 0.1344], ["In", 0.9917, 0.0097, 0.0909], ["In", 0.239, 0.2649, 0.0917], ["In", 0.9897, 0.5128, 0.0931], ["In", 0.2483, 0.7546, 0.0886], ["In", 0.4909, 0.0082, 0.0911], ["In", 0.7405, 0.2578, 0.0877], ["In", 0.5008, 0.5018, 0.0861], ["In", 0.7419, 0.7581, 0.0891], ["As", 0.1265, 0.4076, 0.0492], ["As", 0.3796, 0.1527, 0.0514], ["As", 0.133, 0.9003, 0.0497], ["As", 0.3674, 0.6272, 0.0391], ["As", 0.6274, 0.3827, 0.0362], ["As", 0.8659, 0.1302, 0.0441], ["As", 0.6253, 0.899, 0.0462], ["As", 0.8791, 0.6366, 0.0453], ["In", 0.9937, 0.2796, 0.0141], ["In", 0.2279, 0.0679, 0.0078], ["In", 0.9883, 0.7928, 0.0081], ["In", 0.2552, 0.4867, 0.9916], ["In", 0.4729, 0.2662, 0.9936], ["In", 0.7646, 0.9906, 0.9931], ["In", 0.5169, 0.7532, 0.008], ["In", 0.7925, 0.4897, 0.9983], ["O", 0.8915, 0.5477, 0.6667], ["O", 0.8593, 0.4551, 0.5199], ["O", 0.3382, 0.4464, 0.7342], ["O", 0.7228, 0.8087, 0.5622], ["O", 0.4785, 0.1037, 0.7625], ["O", 0.8699, 0.157, 0.7237], ["O", 0.208, 0.4261, 0.5775], ["O", 0.0834, 0.0217, 0.9666], ["Al", 0.4068, 0.1981, 0.5305], ["O", 0.1975, 0.7453, 0.8038], ["O", 0.9679, 0.9434, 0.4991], ["Si", 0.72, 0.3277, 0.6262], ["O", 0.5865, 0.574, 0.7872], ["Si", 0.4384, 0.8229, 0.8856], ["Si", 0.1639, 0.561, 0.6629], ["Si", 0.2507, 0.5191, 0.9019], ["O", 0.9077, 0.9314, 0.6308], ["O", 0.1302, 0.1534, 0.6968], ["O", 0.1161, 0.1442, 0.9015], ["O", 0.7362, 0.8907, 0.49], ["O", 0.6357, 0.2074, 0.8047], ["O", 0.9152, 0.4724, 0.7392], ["O", 0.2001, 0.4008, 0.7955], ["Si", 0.4761, 0.5945, 0.8122], ["O", 0.582, 0.5571, 0.931], ["Si", 0.2163, 0.7404, 0.8534], ["O", 0.3603, 0.9328, 0.7844], ["O", 0.1016, 0.7855, 0.8672], ["Si", 0.4786, 0.3853, 0.6378], ["Si", 0.6463, 0.1604, 0.9272], ["Si", 0.7559, 0.5342, 0.5108], ["O", 0.5966, 0.7385, 0.4998], ["Si", 0.2459, 0.3607, 0.6209], ["Si", 0.5707, 0.2005, 0.7639], ["O", 0.1166, 0.1409, 0.4719], ["O", 0.5873, 0.3317, 0.6196], ["Al", 0.6284, 0.8659, 0.8236], ["O", 0.3737, 0.3268, 0.6154], ["O", 0.2061, 0.5878, 0.76], ["Si", 0.8018, 0.5726, 0.6331], ["O", 0.4959, 0.9244, 0.6057], ["O", 0.8669, 0.8704, 0.9814], ["O", 0.8469, 0.9852, 0.7747], ["Al", 0.8362, 0.9318, 0.6736], ["Si", 0.2819, 0.4865, 0.7744], ["O", 0.233, 0.6675, 0.672], ["O", 0.8696, 0.4535, 0.8152], ["O", 0.1023, 0.5785, 0.6201], ["Si", 0.6649, 0.1106, 0.837], ["O", 0.3283, 0.8948, 0.4755], ["Si", 0.0805, 0.878, 0.7242], ["Si", 0.1904, 0.6047, 0.5014], ["Si", 0.6668, 0.6662, 0.7671], ["O", 0.6461, 0.6629, 0.7201], ["O", 0.0137, 0.9389, 0.9074], ["Si", 0.1714, 0.3633, 0.8398], ["Si", 0.3311, 0.0086, 0.9214], ["O", 0.6993, 0.6428, 0.6481], ["O", 0.3211, 0.8153, 0.8613], ["O", 0.6547, 0.4841, 0.536], ["O", 0.9467, 0.7952, 0.5532], ["O", 0.9842, 0.1337, 0.6314], ["O", 0.7936, 0.6251, 0.7754], ["O", 0.9097, 0.7607, 0.8932], ["O", 0.1601, 0.0347, 0.8323], ["O", 0.2983, 0.6168, 0.591], ["Si", 0.9328, 0.3509, 0.5062], ["Si", 0.9253, 0.0573, 0.7474], ["O", 0.1948, 0.234, 0.8391], ["O", 0.2794, 0.7084, 0.5014], ["O", 0.2267, 0.9245, 0.9225], ["Si", 0.8605, 0.2921, 0.932], ["O", 0.8007, 0.6012, 0.9454], ["O", 0.4789, 0.4567, 0.4868], ["O", 0.7786, 0.8118, 0.6881], ["O", 0.6696, 0.2951, 0.478], ["O", 0.5054, 0.5807, 0.8583], ["O", 0.08, 0.532, 0.6969], ["O", 0.3766, 0.5175, 0.9173], ["O", 0.3451, 0.3572, 0.9808], ["O", 0.8948, 0.3724, 0.9697], ["O", 0.1393, 0.9372, 0.7613], ["Si", 0.8026, 0.18, 0.556], ["Si", 0.4521, 0.9584, 0.5629], ["O", 0.4829, 0.3634, 0.6839], ["O", 0.026, 0.1079, 0.7732], ["O", 0.2437, 0.4112, 0.8748], ["Si", 0.2695, 0.789, 0.6854], ["O", 0.3144, 0.0885, 0.883], ["O", 0.7594, 0.4521, 0.6215], ["O", 0.8471, 0.6423, 0.5954], ["O", 0.0617, 0.7546, 0.7411], ["O", 0.3286, 0.0378, 0.7111], ["O", 0.5014, 0.1478, 0.4924], ["O", 0.5391, 0.8164, 0.8579], ["Si", 0.4769, 0.8162, 0.6329], ["Al", 0.0559, 0.2274, 0.6593], ["O", 0.3217, 0.2513, 0.7105], ["O", 0.1753, 0.5246, 0.9401], ["O", 0.7123, 0.5529, 0.4656], ["O", 0.3802, 0.5043, 0.8048], ["O", 0.3345, 0.0726, 0.9618], ["Si", 0.5293, 0.4459, 0.5292], ["O", 0.1627, 0.266, 0.6273], ["Si", 0.9635, 0.466, 0.6945], ["O", 0.7514, 0.0441, 0.6782], ["O", 0.0075, 0.6085, 0.792], ["O", 0.0477, 0.3976, 0.8497], ["O", 0.765, 0.8674, 0.8374], ["Si", 0.0236, 0.8974, 0.5378], ["Si", 0.2766, 0.8404, 0.5159], ["O", 0.0594, 0.3644, 0.5172], ["O", 0.1213, 0.2128, 0.9793], ["O", 0.7514, 0.2644, 0.6667], ["O", 0.5698, 0.8039, 0.6658], ["O", 0.5223, 0.3042, 0.5368], ["O", 0.695, 0.0485, 0.9444], ["Si", 0.1988, 0.1252, 0.8653], ["O", 0.1249, 0.6089, 0.5434], ["Si", 0.1117, 0.6713, 0.7736], ["O", 0.9686, 0.9559, 0.7148], ["O", 0.9871, 0.3457, 0.6773], ["O", 0.0948, 0.7941, 0.9612], ["O", 0.798, 0.0843, 0.8384], ["O", 0.3156, 0.7816, 0.7286], ["Si", 0.675, 0.7336, 0.6817], ["O", 0.6534, 0.1838, 0.7277], ["O", 0.7353, 0.26, 0.9368], ["O", 0.9197, 0.3602, 0.4579], ["Si", 0.8936, 0.5403, 0.7795], ["Si", 0.1385, 0.0494, 0.7864], ["Si", 0.1803, 0.5639, 0.5829], ["Si", 0.6735, 0.6523, 0.9356], ["O", 0.4642, 0.5166, 0.6332], ["O", 0.8068, 0.6555, 0.5205], ["O", 0.2896, 0.2662, 0.5143], ["O", 0.7163, 0.6834, 0.8913], ["Al", 0.3335, 0.7945, 0.778], ["O", 0.6367, 0.7855, 0.7817], ["O", 0.3527, 0.8734, 0.5522], ["Si", 0.477, 0.5916, 0.9038], ["Si", 0.8328, 0.7307, 0.5601], ["O", 0.4818, 0.7114, 0.6026], ["Si", 0.8441, 0.6506, 0.8994], ["O", 0.3574, 0.8294, 0.6531], ["O", 0.4093, 0.0828, 0.5595], ["O", 0.1187, 0.6292, 0.4624], ["O", 0.9604, 0.9214, 0.8353], ["O", 0.4359, 0.9315, 0.9128], ["O", 0.8765, 0.3471, 0.8891], ["Si", 0.064, 0.1421, 0.9446], ["Si", 0.8385, 0.9647, 0.8224], ["O", 0.4953, 0.3089, 0.7569], ["O", 0.1494, 0.8583, 0.5256], ["Si", 0.7542, 0.1625, 0.6978], ["O", 0.5328, 0.198, 0.9455], ["O", 0.2433, 0.4568, 0.6534], ["Si", 0.9496, 0.0319, 0.6044], ["O", 0.2465, 0.1183, 0.7664], ["O", 0.6393, 0.7371, 0.9683], ["Si", 0.4287, 0.5927, 0.5967], ["Si", 0.2475, 0.1454, 0.715], ["O", 0.2326, 0.6191, 0.8701], ["Si", 0.4119, 0.3431, 0.7225], ["O", 0.4204, 0.707, 0.8], ["O", 0.246, 0.4868, 0.4998], ["O", 0.6016, 0.006, 0.8208], ["O", 0.0412, 0.9828, 0.5739], ["Si", 0.9245, 0.4355, 0.858], ["Si", 0.6064, 0.2213, 0.5081], ["Al", 0.1982, 0.374, 0.5259], ["O", 0.9392, 0.1849, 0.9393], ["O", 0.6318, 0.1546, 0.8798], ["O", 0.7747, 0.267, 0.5895], ["O", 0.4574, 0.5155, 0.5595], ["O", 0.1583, 0.8679, 0.6862], ["Si", 0.1053, 0.9084, 0.9399], ["O", 0.9114, 0.5535, 0.8797], ["O", 0.4444, 0.7173, 0.9155], ["Si", 0.6517, 0.8422, 0.5223], ["O", 0.5499, 0.9349, 0.5297], ["Si", 0.3706, 0.035, 0.7571], ["Si", 0.9894, 0.8507, 0.8739], ["O", 0.6862, 0.1488, 0.5347], ["O", 0.8522, 0.0715, 0.5741], ["O", 0.8809, 0.2379, 0.5229]]}, "structure_after_r2scan": {"lattice_angstrom": [[12.219, 0.0, 0.0], [0.0, 12.219, 0.0], [0.0, 0.0, 34.103]], "sites_fractional": [["In", 0.0133, 0.0071, 0.4544], ["In", 0.2351, 0.207, 0.4491], ["In", 0.0061, 0.4871, 0.4374], ["In", 0.2454, 0.7349, 0.4375], ["In", 0.4711, 0.9575, 0.4583], ["In", 0.774, 0.2666, 0.4333], ["In", 0.5509, 0.5006, 0.4435], ["In", 0.7315, 0.7179, 0.4594], ["As", 0.1413, 0.3594, 0.4019], ["As", 0.3809, 0.1061, 0.4065], ["As", 0.1183, 0.8744, 0.4033], ["As", 0.3921, 0.6137, 0.4041], ["As", 0.6336, 0.3731, 0.391], ["As", 0.8799, 0.1055, 0.4029], ["As", 0.6194, 0.8598, 0.4098], ["As", 0.8723, 0.6303, 0.4063], ["In", 0.9988, 0.2439, 0.359], ["In", 0.2479, 0.9969, 0.3587], ["In", 0.9974, 0.7493, 0.3583], ["In", 0.2544, 0.4988, 0.3586], ["In", 0.4921, 0.2406, 0.3579], ["In", 0.7394, 0.9904, 0.3605], ["In", 0.5001, 0.7521, 0.3584], ["In", 0.7596, 0.5109, 0.3556], ["As", 0.125, 0.125, 0.3135], ["As", 0.375, 0.375, 0.3135], ["As", 0.125, 0.625, 0.3135], ["As", 0.375, 0.875, 0.3135], ["As", 0.625, 0.125, 0.3135], ["As", 0.875, 0.375, 0.3135], ["As", 0.625, 0.625, 0.3135], ["As", 0.875, 0.875, 0.3135], ["In", 0.0, 0.0, 0.2687], ["In", 0.25, 0.25, 0.2687], ["In", 0.0, 0.5, 0.2687], ["In", 0.25, 0.75, 0.2687], ["In", 0.5, 0.0, 0.2687], ["In", 0.75, 0.25, 0.2687], ["In", 0.5, 0.5, 0.2687], ["In", 0.75, 0.75, 0.2687], ["As", 0.125, 0.375, 0.2239], ["As", 0.375, 0.125, 0.2239], ["As", 0.125, 0.875, 0.2239], ["As", 0.375, 0.625, 0.2239], ["As", 0.625, 0.375, 0.2239], ["As", 0.875, 0.125, 0.2239], ["As", 0.625, 0.875, 0.2239], ["As", 0.875, 0.625, 0.2239], ["In", 0.0, 0.25, 0.1791], ["In", 0.25, 0.0, 0.1791], ["In", 0.0, 0.75, 0.1791], ["In", 0.25, 0.5, 0.1791], ["In", 0.5, 0.25, 0.1791], ["In", 0.75, 0.0, 0.1791], ["In", 0.5, 0.75, 0.1791], ["In", 0.75, 0.5, 0.1791], ["As", 0.125, 0.125, 0.1344], ["As", 0.375, 0.375, 0.1344], ["As", 0.125, 0.625, 0.1344], ["As", 0.375, 0.875, 0.1344], ["As", 0.625, 0.125, 0.1344], ["As", 0.875, 0.375, 0.1344], ["As", 0.625, 0.625, 0.1344], ["As", 0.875, 0.875, 0.1344], ["In", 0.9929, 0.0081, 0.091], ["In", 0.2464, 0.2593, 0.0896], ["In", 0.9932, 0.5078, 0.0922], ["In", 0.2487, 0.7547, 0.0888], ["In", 0.4936, 0.0037, 0.0906], ["In", 0.7452, 0.2539, 0.088], ["In", 0.4969, 0.4996, 0.0834], ["In", 0.7434, 0.7528, 0.0895], ["As", 0.1249, 0.3976, 0.0479], ["As", 0.3764, 0.1371, 0.0481], ["As", 0.1261, 0.8912, 0.049], ["As", 0.3641, 0.6313, 0.038], ["As", 0.6287, 0.3739, 0.0372], ["As", 0.8646, 0.1232, 0.0432], ["As", 0.6262, 0.8901, 0.046], ["As", 0.8732, 0.6253, 0.0449], ["In", 0.9953, 0.2682, 0.0119], ["In", 0.2216, 0.0482, 0.006], ["In", 0.9757, 0.7834, 0.0095], ["In", 0.2534, 0.4845, 0.9923], ["In", 0.476, 0.26, 0.9947], ["In", 0.7575, 0.9854, 0.993], ["In", 0.5157, 0.751, 0.0053], ["In", 0.79, 0.4742, 0.9987], ["O", 0.8817, 0.5073, 0.6683], ["O", 0.8513, 0.418, 0.5243], ["O", 0.305, 0.3832, 0.7349], ["O", 0.7155, 0.7702, 0.5652], ["O", 0.4704, 0.0547, 0.7609], ["O", 0.8584, 0.119, 0.7227], ["O", 0.2007, 0.3922, 0.5793], ["O", 0.07, 0.9991, 0.9646], ["Al", 0.4014, 0.1653, 0.5328], ["O", 0.181, 0.7043, 0.8037], ["O", 0.9658, 0.9165, 0.5001], ["Si", 0.7116, 0.2912, 0.6256], ["O", 0.5759, 0.5361, 0.7891], ["Si", 0.4199, 0.7824, 0.8847], ["Si", 0.1535, 0.521, 0.6648], ["Si", 0.2327, 0.4831, 0.9032], ["O", 0.8947, 0.895, 0.6306], ["O", 0.1224, 0.1082, 0.6954], ["O", 0.1036, 0.1146, 0.8993], ["O", 0.735, 0.8585, 0.4945], ["O", 0.6193, 0.1651, 0.8044], ["O", 0.9011, 0.4298, 0.7397], ["O", 0.1748, 0.3775, 0.7989], ["Si", 0.4609, 0.5518, 0.8117], ["O", 0.5659, 0.5239, 0.9303], ["Si", 0.198, 0.7015, 0.8531], ["O", 0.3468, 0.8919, 0.7864], ["O", 0.084, 0.7473, 0.8674], ["Si", 0.4694, 0.353, 0.6392], ["Si", 0.6245, 0.1441, 0.9284], ["Si", 0.7521, 0.5004, 0.5133], ["O", 0.5953, 0.7052, 0.4999], ["Si", 0.2374, 0.3242, 0.622], ["Si", 0.557, 0.1568, 0.7631], ["O", 0.1147, 0.1238, 0.473], ["O", 0.5788, 0.3003, 0.6213], ["Al", 0.6129, 0.828, 0.8252], ["O", 0.3659, 0.2926, 0.6166], ["O", 0.1972, 0.5511, 0.7584], ["Si", 0.7946, 0.5344, 0.6341], ["O", 0.4863, 0.8907, 0.6094], ["O", 0.8587, 0.8645, 0.981], ["O", 0.8326, 0.9524, 0.7745], ["Al", 0.8218, 0.8925, 0.6729], ["Si", 0.2638, 0.4444, 0.7737], ["O", 0.2226, 0.6265, 0.6749], ["O", 0.8547, 0.4157, 0.8151], ["O", 0.0934, 0.541, 0.622], ["Si", 0.6488, 0.075, 0.839], ["O", 0.3217, 0.8671, 0.4779], ["Si", 0.0674, 0.8386, 0.7238], ["Si", 0.1875, 0.5759, 0.5038], ["Si", 0.6545, 0.6287, 0.7684], ["O", 0.6339, 0.6248, 0.7215], ["O", 0.9965, 0.9068, 0.9064], ["Si", 0.1522, 0.3272, 0.8416], ["Si", 0.3165, 0.9734, 0.9192], ["O", 0.6889, 0.599, 0.6498], ["O", 0.3031, 0.7769, 0.8601], ["O", 0.6475, 0.4523, 0.5374], ["O", 0.94, 0.7638, 0.554], ["O", 0.972, 0.0971, 0.6321], ["O", 0.782, 0.5879, 0.7759], ["O", 0.8918, 0.729, 0.8934], ["O", 0.1474, 0.0008, 0.8307], ["O", 0.2905, 0.5821, 0.593], ["Si", 0.928, 0.319, 0.5084], ["Si", 0.9132, 0.0197, 0.7465], ["O", 0.1858, 0.2006, 0.8371], ["O", 0.2779, 0.678, 0.5048], ["O", 0.208, 0.8956, 0.9196], ["Si", 0.8457, 0.2674, 0.9332], ["O", 0.7857, 0.573, 0.9437], ["O", 0.4749, 0.4231, 0.4871], ["O", 0.7664, 0.7719, 0.6879], ["O", 0.659, 0.2607, 0.4769], ["O", 0.4811, 0.5343, 0.8584], ["O", 0.0691, 0.491, 0.6986], ["O", 0.3588, 0.4772, 0.9197], ["O", 0.3649, 0.3739, 0.0069], ["O", 0.8856, 0.3513, 0.9688], ["O", 0.1263, 0.8983, 0.7609], ["Si", 0.7948, 0.1437, 0.5548], ["Si", 0.448, 0.9254, 0.5658], ["O", 0.4695, 0.3348, 0.6857], ["O", 0.0153, 0.0709, 0.7714], ["O", 0.2225, 0.3727, 0.8777], ["Si", 0.2579, 0.7497, 0.6861], ["O", 0.3026, 0.0549, 0.8812], ["O", 0.7571, 0.4137, 0.6205], ["O", 0.8436, 0.611, 0.599], ["O", 0.0479, 0.7155, 0.7408], ["O", 0.3175, 0.9853, 0.711], ["O", 0.4917, 0.1135, 0.4935], ["O", 0.5236, 0.7721, 0.8584], ["Si", 0.4663, 0.7782, 0.6338], ["Al", 0.0479, 0.188, 0.6594], ["O", 0.3221, 0.1955, 0.7044], ["O", 0.1602, 0.4931, 0.9419], ["O", 0.7141, 0.5206, 0.4678], ["O", 0.3702, 0.4595, 0.8006], ["O", 0.3252, 0.0364, 0.9597], ["Si", 0.5234, 0.4114, 0.5299], ["O", 0.1549, 0.2284, 0.6278], ["Si", 0.9532, 0.4242, 0.6955], ["O", 0.7379, 0.0049, 0.6784], ["O", 0.996, 0.5664, 0.791], ["O", 0.0271, 0.3506, 0.8531], ["O", 0.7508, 0.8318, 0.8369], ["Si", 0.0179, 0.8656, 0.5388], ["Si", 0.2716, 0.8102, 0.5183], ["O", 0.0535, 0.3316, 0.5205], ["O", 0.1161, 0.191, 0.9761], ["O", 0.7417, 0.2258, 0.6659], ["O", 0.5571, 0.7614, 0.6672], ["O", 0.5182, 0.2702, 0.5373], ["O", 0.6529, 0.0318, 0.9507], ["Si", 0.1868, 0.0916, 0.8633], ["O", 0.1192, 0.5771, 0.5454], ["Si", 0.099, 0.6302, 0.7723], ["O", 0.9549, 0.9161, 0.7149], ["O", 0.979, 0.3044, 0.6785], ["O", 0.0813, 0.7723, 0.9627], ["O", 0.7816, 0.0472, 0.8392], ["O", 0.3032, 0.7464, 0.7296], ["Si", 0.6632, 0.6922, 0.6823], ["O", 0.6424, 0.1463, 0.7273], ["O", 0.723, 0.2312, 0.9413], ["O", 0.9165, 0.3385, 0.4604], ["Si", 0.8803, 0.5008, 0.7792], ["Si", 0.1276, 0.0125, 0.7846], ["Si", 0.1726, 0.5296, 0.5848], ["Si", 0.6573, 0.62, 0.9323], ["O", 0.456, 0.4841, 0.6342], ["O", 0.8048, 0.6197, 0.5239], ["O", 0.2857, 0.2358, 0.5171], ["O", 0.7014, 0.6409, 0.8873], ["Al", 0.3189, 0.754, 0.779], ["O", 0.6228, 0.7474, 0.7833], ["O", 0.3454, 0.8443, 0.5548], ["Si", 0.4577, 0.5517, 0.904], ["Si", 0.8283, 0.6968, 0.5628], ["O", 0.4745, 0.6773, 0.602], ["Si", 0.8299, 0.6161, 0.8976], ["O", 0.3456, 0.7871, 0.6535], ["O", 0.4085, 0.051, 0.5623], ["O", 0.1163, 0.6057, 0.465], ["O", 0.9459, 0.886, 0.8346], ["O", 0.4181, 0.8914, 0.9116], ["O", 0.8481, 0.3198, 0.8896], ["Si", 0.0535, 0.1186, 0.9427], ["Si", 0.8238, 0.9296, 0.822], ["O", 0.4767, 0.2617, 0.7566], ["O", 0.1434, 0.8256, 0.5269], ["Si", 0.7425, 0.1244, 0.6971], ["O", 0.5127, 0.2022, 0.9417], ["O", 0.2337, 0.4177, 0.6554], ["Si", 0.9392, 0.9959, 0.6048], ["O", 0.2382, 0.0776, 0.7644], ["O", 0.6252, 0.7118, 0.9628], ["Si", 0.4211, 0.5581, 0.597], ["Si", 0.2409, 0.0963, 0.7121], ["O", 0.2166, 0.5807, 0.8705], ["Si", 0.3953, 0.2956, 0.7215], ["O", 0.4042, 0.6641, 0.8004], ["O", 0.2386, 0.4558, 0.5015], ["O", 0.5823, 0.968, 0.8268], ["O", 0.0348, 0.9484, 0.5757], ["Si", 0.9067, 0.4001, 0.8583], ["Si", 0.5989, 0.1867, 0.5075], ["Al", 0.1926, 0.3419, 0.5277], ["O", 0.9287, 0.1627, 0.9384], ["O", 0.6219, 0.1297, 0.881], ["O", 0.7614, 0.2286, 0.5885], ["O", 0.4493, 0.4791, 0.5602], ["O", 0.1458, 0.8275, 0.686], ["Si", 0.0888, 0.8835, 0.9392], ["O", 0.9019, 0.5214, 0.8784], ["O", 0.4208, 0.6767, 0.9144], ["Si", 0.6468, 0.8074, 0.525], ["O", 0.5466, 0.8969, 0.5344], ["Si", 0.3598, 0.9893, 0.7569], ["Si", 0.9736, 0.8165, 0.8736], ["O", 0.6802, 0.1121, 0.5327], ["O", 0.8444, 0.0356, 0.5735], ["O", 0.8755, 0.203, 0.5227]]}, "definitions": "The barrier for holes is the channel's valence edge less the insulator's, and that for electrons is the insulator's conduction edge less the channel's. By our own rule, the glass's valence edge passes over one filled level for every 20 anions, which in oxides usually puts it 0.2 to 0.7 eV under the highest, and with nitrogen can put it further. Its conduction edge passes over up to as many empty levels that are spread over fewer than ten atoms.", "run_times": ["r²SCAN and HSE06 on the channel's crystal in our DFT code (8 atoms): 52 s on 16 vCPUs (AMD EPYC).", "melt, quench and vibrations of the glass with PET-MAD, 6 runs (118 atoms): 2,426 to 2,746 s each on 4 vCPUs (AMD EPYC).", "r²SCAN relaxation of the glass in our DFT code, 6 runs (118 atoms): 82 to 181 s each on 16 vCPUs (AMD EPYC, Intel Xeon).", "levels of the glass in our DFT code, once with HSE06 and twice with dielectric-dependent PBE0, 6 runs (118 atoms): 219 to 574 s each on 16 vCPUs (AMD EPYC, Intel Xeon).", "melt and quench of the insulator on the channel with PET-MAD, 10 runs (274 atoms): 882 to 1,905 s each on 16 vCPUs (AMD EPYC, Intel Xeon).", "r²SCAN relaxation of the stack in our DFT code, 10 runs (274 atoms): 274 to 834 s each on 16 vCPUs (AMD EPYC, Intel Xeon)."]}